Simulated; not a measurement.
{"formula": "Sc3O", "space_group": "P6_322", "property": "magnetic moments under pressure", "method": {"name": "r²SCAN, from cells of slightly less and more volume with the shape and atoms relaxed, at 0 K", "program": "dft", "known_error": "In our tests of r²SCAN on three strongly magnetic metals, the net moment's fall with pressure was within 12% of the measured one in two of them, but three times too small in YFe₂, and in 29 crystals whose d ln m/d ln V was 1 or more, another meta-GGA found no magnetic order in half, and typically differed by a factor of two in the rest."}, "notes": ["The remaining notes are on the crystal's structure and ground state.", "r²SCAN can give a metal moments that are too large, or that the real one lacks, and can choose the wrong order."], "structure": {"cell": {"a": 5.584, "c": 5.264}, "sites": [["Sc", "6g", 0.3489, 0, 0], ["O", "2c", "1/3", "2/3", 0.25]], "relaxed_in": "r²SCAN", "starting_structure": "a calculated one, made by putting other elements into a structure from the Materials Project or the Crystallography Open Database and relaxing it with the learned potential PET-OMat"}, "values": {"log_moment_slope_with_log_volume": -0.38, "hydrostatic_bulk_modulus_GPa": 91.1}, "ground_state": {"method": "r²SCAN", "program": "dft", "energy_above_hull_meV_per_atom": 33, "magnetic_order": "antiferromagnetic"}, "notes_on_the_results": {"notes": ["With 2% less and more volume (steps of 0.02 in ln V), and the shape and atoms relaxed, in the same magnetic order, the pressure changes by +1.90 and −1.75 GPa, which is a bulk modulus of 91.1 GPa. Each 1% of volume changes a by 0.34% and c by 0.31%.", "The integral of the spin density's size, which is 0.47 μB per atom, changes by +0.69% when squeezed and by −0.84% when stretched, so d ln m/d ln V is −0.38."]}, "run_times": {"this_property": ["r²SCAN relaxation in a fixed cell, 5 runs (16 atoms, 405 k-points, spin-polarised): from 34 s (1 step) to 51 s (3 steps) on 16 vCPUs (AMD EPYC), summing to 3.4 min."]}}